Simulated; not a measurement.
{"formula": "Pb5Zr2Ti3O15", "space_group": "Pmm2", "property": "Seebeck coefficient against doping and temperature", "of": {"carriers": "holes"}, "method": {"name": "Boltzmann equation at a constant relaxation time, on r²SCAN's bands with spin–orbit coupling", "program": "The DFT code and BoltzTraP2 26.3.1", "known_error": "In our only tests with gaps over 1 eV in r²SCAN, on three oxides and TiCoSb, whose gaps reach 2.2 eV, it fell short of all 14 measured coefficients, typically by a third. Our checks add no k-points between the lines that a note describes, so a value can occasionally be off by several times what they show, above all where many bands cross near an edge, as in a supercell."}, "notes": ["Each mass is that of one parabolic band with as many holes and the same conductivity or Seebeck coefficient.", "The values without an axis are for grains of all orientations side by side.", "While one sign of carrier conducts, the coefficient depends on how the relaxation time changes with energy, and not on its length. The second set of values has scattering in proportion to the density of states, which in doped crystals missed measurements by more, nearly always falling short, and sometimes had the wrong sign.", "Doping only moves the Fermi level in the static crystal's bands, which is crude at 10²¹ per cm³. Phonon drag and polarons are left out, and whether the crystal can be so doped or so heated isn't calculated.", "The remaining notes are on the crystal's structure and ground state.", "The gap in r²SCAN is typically 20 to 30% too narrow, by our tests."], "caution": "Some of these results are doubtful; see the notes after them.", "structure": {"cell": {"a": 3.986, "b": 19.749, "c": 4.356}, "sites": [["Pb", "1a", 0, 0, 0], ["Pb", "2g", 0, 0.2096, -0.0001], ["Pb", "2g", 0, 0.4034, -0.0016], ["Zr", "2h", 0.5, 0.1049, 0.4406], ["Ti", "1d", 0.5, 0.5, 0.447], ["Ti", "2h", 0.5, 0.3066, 0.4475], ["O", "1b", 0, 0.5, 0.3573], ["O", "1c", 0.5, 0, 0.3588], ["O", "1d", 0.5, 0.5, 0.8467], ["O", "2g", 0, 0.1051, 0.3404], ["O", "2g", 0, 0.3064, 0.3561], ["O", "2h", 0.5, 0.1039, 0.89], ["O", "2h", 0.5, 0.2108, 0.3495], ["O", "2h", 0.5, 0.3062, 0.8479], ["O", "2h", 0.5, 0.4034, 0.3455]], "relaxed_in": "r²SCAN", "starting_structure": "a calculated one from the Materials Project"}, "values": {"net_doping_per_cm3": [1e+18, 1e+19, 1e+20, 1e+21], "seebeck_coefficient_microvolt_per_K": {"300 K": [487, 293, 121, 37], "600 K": [577, 379, 190, 72], "900 K": [634, 436, 244, 104]}, "seebeck_coefficient_with_scattering_by_density_of_states_microvolt_per_K": {"300 K": [416, 226, 79, 14], "600 K": [517, 320, 140, 26], "900 K": [572, 374, 184, 39]}, "seebeck_coefficient_by_axis_microvolt_per_K": {"a": {"300 K": [507, 311, 134, 33], "600 K": [596, 398, 207, 66], "900 K": [649, 451, 257, 97]}, "b": {"300 K": [473, 278, 105, 55], "600 K": [550, 353, 161, 92], "900 K": [607, 409, 218, 120]}, "c": {"300 K": [486, 293, 127, 33], "600 K": [587, 390, 202, 66], "900 K": [644, 447, 254, 100]}}, "conductivity_over_relaxation_time_1e18_per_ohm_m_s": {"300 K": [0.044, 0.44, 4.2, 26], "600 K": [0.039, 0.39, 3.7, 26], "900 K": [0.034, 0.34, 3.3, 26]}, "conductivity_over_relaxation_time_by_axis_1e18_per_ohm_m_s": {"a": {"300 K": [0.047, 0.48, 5.1, 44], "600 K": [0.049, 0.49, 5.0, 42], "900 K": [0.047, 0.47, 4.7, 40]}, "b": {"300 K": [0.059, 0.58, 5.1, 15], "600 K": [0.045, 0.45, 3.9, 18], "900 K": [0.035, 0.35, 3.2, 20]}, "c": {"300 K": [0.024, 0.24, 2.3, 19], "600 K": [0.023, 0.23, 2.2, 18], "900 K": [0.021, 0.21, 2.1, 17]}}, "fermi_level_below_the_valence_band_top_eV": {"300 K": [-0.08, -0.01, 0.08, 0.32], "600 K": [-0.22, -0.09, 0.04, 0.31], "900 K": [-0.38, -0.2, -0.01, 0.29]}, "conductivity_mass_in_electron_masses": {"300 K": [0.65, 0.65, 0.67, 1.1], "600 K": [0.72, 0.72, 0.76, 1.1], "900 K": [0.82, 0.82, 0.85, 1.1]}, "seebeck_mass_in_electron_masses": {"300 K": [0.95, 0.96, 0.98, 1.2], "600 K": [0.95, 0.95, 0.95, 1.2], "900 K": [0.99, 0.99, 1.0, 1.3]}, "highest_power_factor_over_relaxation_time_1e10_W_per_m_K2_s": {"300 K": 6.2, "600 K": 14, "900 K": 28}, "doping_at_that_power_factor_per_cm3": {"300 K": 7e+19, "600 K": 1e+21, "900 K": 1e+21}, "seebeck_coefficient_at_that_power_factor_microvolt_per_K": {"300 K": 144, "600 K": 72, "900 K": 104}, "with_a_coefficient_of_at_least_100_microvolt_per_K": {"highest_power_factor_over_relaxation_time_1e10_W_per_m_K2_s": {"600 K": 14}, "doping_at_that_power_factor_per_cm3": {"600 K": 2e+20}, "seebeck_coefficient_at_that_power_factor_microvolt_per_K": {"600 K": 158}}, "gap_of_these_bands_eV": 2.38}, "ground_state": {"method": "r²SCAN", "program": "dft", "energy_above_hull_meV_per_atom": 27, "magnetic_order": "none"}, "notes_on_the_results": {"notes": ["The bands have a gap of 2.38 eV, against a gap of 2.42 eV without spin–orbit coupling.", "The sums count the calculated bands' states within 1.2 eV of the band edges, with BoltzTraP2's limit on the Fermi function's argument (fd._FD_XMAX) set to 60. For the second set, our script finds the mean squared velocity at each energy in bins of 0.005 meV, on up to eight randomly shifted k-meshes.", "BoltzTraP2 interpolated the bands from 1,053 k-points that symmetry leaves distinct, and misses further points near the edges by about 1 meV. The crystal's lattice planes lie up to 19.7 Å apart, so each k-point near a band edge was put on a line of 16 across the zone, at right angles to those planes. As a check, the sums were repeated with lines of half as many, and with a Fourier series that is smoother from one line to the next, each time with other random shifts. That changes the given tables of Seebeck coefficients and conductivities by 5% or less, with a coefficient's size taken as at least 86 μV/K and at most 500.", "The highest power factor is sought among the dopings of 10¹⁷ to 10²¹ per cm³ that give the coefficient the carriers' own sign, and leave the Fermi level within 0.5 eV of the gap. At 600 and 900 K it is still rising at one of those limits. At 600 K its coefficient is under 100 μV/K in size, so the carriers' own conduction of heat would leave a poor thermoelectric."]}, "run_times": {"this_property": ["r²SCAN+SOC single point with band energies, 3 runs (25 atoms, 30 k-points): from 58 s (bands at 36 k-points) to 2.1 min (bands at 112 k-points) on 16 vCPUs (AMD EPYC), summing to 4.8 min.", "r²SCAN+SOC single point with band energies, 5 runs (25 atoms, 30 k-points, bands at 171 k-points): 2.8 to 13 min each on 16 vCPUs (Intel Xeon), summing to 34 min.", "BoltzTraP2, band interpolation and Boltzmann transport, 3 runs (25 atoms, 40 bands): from 40 s (585 irreducible k-points) to 2.4 min (1,053 irreducible k-points) on 4 vCPUs (AMD EPYC), summing to 4.7 min.", "Together these used 11 vCPU-hours."]}}